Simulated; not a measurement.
{"formula": "CePtBi", "space_group": "F-43m", "property": "effective masses", "method": {"name": "r²SCAN+rVV10 without spin–orbit coupling or phonons, as the bare bands' conductivity masses, averaged over each edge's carriers at 300 K", "program": "The DFT code and BoltzTraP2 26.3.1"}, "notes": ["The distance to the next band is the least at one k-point, among the states within 0.1 eV of the edge.", "The masses are averaged over magnetic domains.", "Spin–orbit coupling on its heavy atoms can change the masses markedly.", "The moments are held in their order, which a real crystal may have lost at 300 K. Another order, even of nearly the same energy, can halve or double a heavy mass.", "The remaining notes are on the crystal's structure and ground state.", "r²SCAN leaves the 4f electron of trivalent Ce at the Fermi level, which can make an insulator a metal. A partly filled 4f shell has several states in r²SCAN, and a calculation can end in one that is up to 0.1 eV per atom above the lowest.", "The ground state's two gaps alone don't show whether spin–orbit coupling has inverted the bands.", "r²SCAN+rVV10 can choose the wrong magnetic order, or give one to a crystal that really has none."], "caution": "Some of these results are doubtful; see the notes after them.", "values": {"electron_mass_mₑ": 0.19, "electron_density_of_states_mass_mₑ": 0.17, "effective_density_of_conduction_states_at_300_K_per_cm3": 1.8e+18, "distance_to_the_next_conduction_band_of_its_spin_eV": 0.28, "hole_mass_mₑ": 4.6, "hole_density_of_states_mass_mₑ": 6.4, "effective_density_of_valence_states_at_300_K_per_cm3": 4.1e+20, "distance_to_the_next_valence_band_of_its_spin_eV": 1.01}, "structure": {"cell": {"a": 6.831}, "sites": [["Ce", "4a", 0, 0, 0], ["Pt", "4c", 0.25, 0.25, 0.25], ["Bi", "4b", 0.5, 0.5, 0.5]], "relaxed_in": "r²SCAN+rVV10", "starting_structure": "a calculated one from the Materials Project"}, "ground_state": {"method": "r²SCAN+rVV10", "program": "dft", "energy_above_hull_meV_per_atom": 0, "magnetic_order": "antiferromagnetic"}, "notes_on_the_results": {"notes": ["HSE06 puts a band edge in another valley, so the masses may differ from these.", "The conduction band may be cerium's 4f, which r²SCAN misplaces.", "The magnetic cell is twice as large as the crystal's primitive cell. That folds the bands, so the next band can be the same one, brought from another wavevector.", "The remaining notes are on the crystal's structure and ground state.", "In our tests on intermetallic compounds and pnictides of trivalent Ce, HSE06 closed so narrow a gap in about half, and widened it in most others. So the gap in r²SCAN+rVV10 can be too wide as well as too narrow, and the crystal may be a metal."], "on_the_method": {"known_error": "We have no test on magnets or on bands as narrow as its holes', whose masses depend strongly on the functional, and whose real carriers often hop as small polarons."}}, "run_times": {"this_property": ["r²SCAN+rVV10 single point with band energies, 7 runs (6 atoms, 1,372 k-points, spin-polarised): from 51 s (bands at 75 k-points) to 80 s (bands at 320 k-points) on 16 vCPUs (AMD EPYC), summing to 7.4 min.", "BoltzTraP2, band interpolation and Boltzmann transport (6 atoms, 10 bands, 291 irreducible k-points): 11 s on 4 vCPUs (AMD EPYC).", "Together these used 2.0 vCPU-hours."]}}